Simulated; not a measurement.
{"formula": "La21Mn8C12Bi7", "space_group": "Fm-3m", "property": "plasma frequency and Fermi velocity", "method": {"name": "r²SCAN", "program": "The DFT code and BoltzTraP2 26.3.1", "known_error": "In our tests on 28 metals, its plasma frequencies missed the measured ones by 13% in the median and were mostly too high, most of all in the magnets Fe and FeSn, at 1.7 and 2.6 times the measured."}, "notes": ["BoltzTraP2 interpolated the bands from 65 irreducible k-points. The sums over the Fermi surface are at 300 K, without spin–orbit coupling, averaged over magnetic domains. The plasma frequency is Drude's, unscreened. All electrons are taken to have one mean free path λ, which isn't calculated. Correlations that make electrons heavier are left out.", "These are the figures of the magnetic order that is given, and can change much with that order.", "The remaining notes are on the crystal's structure and ground state.", "r²SCAN can give a metal moments that are too large, or that the real one lacks, and can choose the wrong order."], "caution": "The crystal's structure or ground state is in some doubt; see the notes after the results.", "values": {"plasma_frequency_eV": 0.68, "rms_fermi_velocity_1e5_m_per_s": 1.14, "resistivity_times_mean_free_path_1e-16_ohm_m2": 132}, "structure": {"cell": {"a": 16.755}, "sites": [["La", "4a", 0, 0, 0], ["La", "32f", 0.1383, 0.1383, 0.1383], ["La", "48i", 0.5, 0.1713, 0.1713], ["Mn", "32f", 0.306, 0.306, 0.306], ["C", "48g", 0.1046, 0.25, 0.25], ["Bi", "4b", 0.5, 0.5, 0.5], ["Bi", "24e", 0.2066, 0, 0]], "relaxed_in": "r²SCAN", "starting_structure": "a measured one from the Crystallography Open Database"}, "ground_state": {"method": "r²SCAN", "program": "dft", "energy_above_hull_meV_per_atom": 0, "magnetic_order": "antiferromagnetic"}, "notes_on_the_results": {"notes": ["On their own k-mesh, these sums have 0.33 states per eV and atom at the Fermi level.", "The remaining notes are on the crystal's structure and ground state.", "In its magnetic order, a distortion shifts atoms by up to 0.09 Å, which is averaged out in the structure that is given."]}, "run_times": {"this_property": ["r²SCAN single point with band energies, 7 runs (48 atoms, 108 k-points, spin-polarised): from 3.6 min (bands at 13 k-points) to 13 min (bands at 160 k-points) on 16 vCPUs (AMD EPYC), summing to 66 min.", "BoltzTraP2, band interpolation and Boltzmann transport, 3 runs (48 atoms, 28 bands): from 4 s (13 irreducible k-points) to 4 s (65 irreducible k-points) on 4 vCPUs (AMD EPYC), summing to 12 s.", "Together these used 18 vCPU-hours."]}}